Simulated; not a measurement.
{"formula": "Pb6O4(BO3)(NO3)", "space_group": "Pmmn", "property": "spin–orbit splittings at the band edges", "method": {"name": "r²SCAN with spin–orbit coupling", "program": "dft", "known_error": "In our tests on 11 semiconductors with no atom heavier than tellurium, r²SCAN's split-off energies were typically 5% under the measured ones (in Carrier and Wei, arXiv:cond-mat/0403409), while its gaps are usually too narrow, and its spin splittings have had only one test against measurement (Sakano et al., arXiv:1205.3005)."}, "notes": ["The bands, and so the gap, were made self-consistent with spin–orbit coupling, with no atom moved.", "The crystal has an inversion, which with time reversal keeps every level twofold, so no band's spins are split.", "Coordinates of k are in the reciprocal axes of the conventional cell.", "The remaining notes are on the crystal's structure and ground state.", "The gap in r²SCAN+rVV10 is typically 20 to 30% too narrow, by our tests."], "values": {"r²SCAN_gap_without_the_coupling_eV": 2.4, "r²SCAN_gap_with_the_coupling_eV": 2.45, "valence_top_at": "near k = (0.29, 0.44, 0.5)", "conduction_bottom_at": "Γ", "valence_spin_splitting_meV": 0, "valence_spin_splitting_coefficient_α_eV_Å": 0, "conduction_spin_splitting_meV": 0, "conduction_spin_splitting_coefficient_α_eV_Å": 0}, "structure": {"origin_choice": 2, "cell": {"a": 5.714, "b": 9.388, "c": 11.271}, "sites": [["Pb", "2a", 0.25, 0.25, 0.1324], ["Pb", "2b", 0.25, 0.75, 0.6445], ["Pb", "4e", 0.25, 0.0096, 0.38], ["Pb", "4e", 0.25, 0.0573, 0.8223], ["B", "2a", 0.25, 0.25, 0.5731], ["N", "2b", 0.25, 0.75, 0.0923], ["O", "2a", 0.25, 0.25, 0.4486], ["O", "2b", 0.25, 0.75, 0.205], ["O", "4e", 0.25, 0.1199, 0.6281], ["O", "4e", 0.25, 0.634, 0.0378], ["O", "8g", 0.0024, 0.1023, 0.2449]], "relaxed_in": "r²SCAN+rVV10", "starting_structure": "a measured one from the Crystallography Open Database"}, "ground_state": {"method": "r²SCAN+rVV10", "program": "dft", "energy_above_hull_meV_per_atom": 0, "magnetic_order": "none"}, "notes_on_the_results": {"notes": ["Without the coupling, neither edge is a threefold level that lies clear of the other bands, so no split-off energy is given."]}, "run_times": {"this_property": ["r²SCAN single point (36 atoms, 16 k-points): 21 s on 4 vCPUs (AMD EPYC).", "r²SCAN single point (36 atoms, 60 k-points): 16 s on 16 vCPUs (AMD EPYC).", "r²SCAN single point with band energies, 3 runs (36 atoms, 16 k-points): from 12 s (bands at 11 k-points) to 21 s (bands at 55 k-points) on 16 vCPUs (AMD EPYC), summing to 45 s.", "r²SCAN+SOC single point with band energies (36 atoms, 16 k-points, with a search for the band edges over many further k-points): 37 s on 16 vCPUs (AMD EPYC).", "Together these used 28 vCPU-minutes."]}}